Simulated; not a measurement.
{"formula": "MoFeAl", "space_group": "I4mm", "property": "magnetic moments under pressure", "method": {"name": "r²SCAN, from cells of slightly less and more volume with the shape and atoms relaxed, at 0 K", "program": "dft", "known_error": "In our tests of r²SCAN on three strongly magnetic metals, the net moment's fall with pressure was within 12% of the measured one in two of them, but three times too small in YFe₂, and in 29 crystals whose d ln m/d ln V was 1 or more, another meta-GGA found no magnetic order in half, and typically differed by a factor of two in the rest."}, "notes": ["The remaining notes are on the crystal's structure and ground state.", "r²SCAN puts the magnetic metals Cr, Fe and Co too low in energy beside many of their compounds, so one that has been made can seem unstable, most of all where that element is among its competing phases.", "r²SCAN can give a metal moments that are too large, or that the real one lacks, and can choose the wrong order."], "structure": {"cell": {"a": 2.879, "c": 9.747}, "sites": [["Mo", "2a", 0, 0, 0], ["Fe", "2a", 0, 0, 0.3416], ["Al", "2a", 0, 0, 0.6898]], "relaxed_in": "r²SCAN", "starting_structure": "a calculated one from the Alexandria database"}, "values": {"log_moment_slope_with_log_volume": 2.12, "hydrostatic_bulk_modulus_GPa": 172}, "ground_state": {"method": "r²SCAN", "program": "dft", "energy_above_hull_meV_per_atom": 128, "magnetic_order": "antiferromagnetic"}, "notes_on_the_results": {"notes": ["With 2% less and more volume (steps of 0.02 in ln V), and the shape and atoms relaxed, in the same magnetic order, the pressure changes by +3.60 and −3.30 GPa, which is a bulk modulus of 172 GPa. Each 1% of volume changes a by 0.34% and c by 0.33%.", "The integral of the spin density's size, which is 0.74 μB per atom, changes by −4.27% when squeezed and by +4.23% when stretched, so d ln m/d ln V is 2.12."]}, "run_times": {"this_property": ["r²SCAN relaxation in a fixed cell, 6 runs (6 atoms, 1,050 k-points, spin-polarised): from 14 s (1 step) to 43 s (4 steps) on 16 vCPUs (Intel Xeon), summing to 2.9 min."]}}